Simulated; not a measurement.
{"formula": "Er2Co3Ga9", "space_group": "Cmcm", "property": "Bader charges", "method": {"name": "r²SCAN, with Bader's analysis of the density", "program": "our DFT code", "known_error": "In our tests on ten compounds of lanthanides with 4f in the core, our DFT code's charge on the lanthanide was 0.03 to 0.08 e higher than VASP's, and no other element's differed by more."}, "notes": ["Sites are numbered by element in the order of the structure's list, and are given only where an element's atoms differ by 0.05 e or more.", "A Bader charge is not an oxidation state: in a salt it's usually smaller, and in an alloy it also counts how the atoms share the space.", "Our own script averages the atoms' charges, and gives any maximum of the density on a bond between two like atoms of a non-metal or metalloid to those atoms.", "Electrons between the atoms, as in an electride, count as an atom's unless the density has a maximum there.", "The remaining notes are on the crystal's structure and ground state.", "Er is calculated as trivalent, with its 4f electrons held in the core, so their moment and levels are left out. Its PAW file is pslibrary's, regenerated with an added f projector that was set by agreement with VASP."], "structure": {"cell": {"a": 12.552, "b": 7.27, "c": 9.311}, "sites": [["Er", "8g", 0.1648, 0.1672, 0.25], ["Co", "4a", 0, 0, 0], ["Co", "8e", 0.3289, 0, 0], ["Ga", "4c", 0, 0.8784, 0.25], ["Ga", "8f", 0, 0.3348, 0.06], ["Ga", "8g", 0.1068, 0.5579, 0.25], ["Ga", "16h", 0.1665, 0.1675, 0.5708]], "relaxed_in": "r²SCAN", "starting_structure": "a calculated one from the Materials Project"}, "values": {"mean_charges_e": {"Er": 1.5, "Co": -0.56, "Ga": -0.15}, "charges_of_unlike_sites_e": {"Ga1": -0.2, "Ga2": -0.06, "Ga3": -0.17, "Ga4": -0.16}, "mean_basin_volumes_Å3": {"Er": 15.2, "Co": 14.1, "Ga": 15.5}}, "ground_state": {"method": "r²SCAN", "program": "our DFT code", "energy_above_hull_meV_per_atom": 0, "magnetic_order_without_4f_moments": "none"}, "run_times": {"this_property": ["Our DFT code, r²SCAN single point with Bader charges (28 atoms, 240 k-points): 1.8 min on 16 vCPUs (Intel Xeon)."]}}